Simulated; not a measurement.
{"formula": "LaAu2GaGe", "space_group": "P4/nmm", "property": "Bader charges", "method": {"name": "r²SCAN, with Bader's analysis of the density", "program": "our DFT code", "known_error": "In our tests on over 100 crystals, our DFT code's and VASP's mean charges of an element differed by 0.01 e in the median, and by about 0.3 e at most, in perchlorates, where our DFT code's match a calculation with all the electrons."}, "notes": ["Sites are numbered by element in the order of the structure's list, and are given only where an element's atoms differ by 0.05 e or more.", "A Bader charge is not an oxidation state: in a salt it's usually smaller, and in an alloy it also counts how the atoms share the space.", "Our own script averages the atoms' charges, and gives any maximum of the density on a bond between two like atoms of a non-metal or metalloid to those atoms.", "Electrons between the atoms, as in an electride, count as an atom's unless the density has a maximum there.", "The values leave out spin–orbit coupling."], "structure": {"origin_choice": 2, "cell": {"a": 4.427, "c": 10.626}, "sites": [["La", "2c", 0.25, 0.25, 0.2448], ["Au", "2a", 0.75, 0.25, 0], ["Au", "2c", 0.25, 0.25, 0.6267], ["Ga", "2b", 0.75, 0.25, 0.5], ["Ge", "2c", 0.25, 0.25, 0.8634]], "relaxed_in": "r²SCAN", "starting_structure": "a calculated one from the Open Quantum Materials Database"}, "values": {"mean_charges_e": {"La": 1.64, "Au": -1.0, "Ga": 0.37, "Ge": 0.0}, "charges_of_unlike_sites_e": {"Au1": -0.72, "Au2": -1.29}, "mean_basin_volumes_Å3": {"La": 22.3, "Au": 24.1, "Ga": 15.8, "Ge": 17.8}}, "ground_state": {"method": "r²SCAN", "program": "our DFT code", "energy_above_hull_meV_per_atom": 0, "magnetic_order": "none"}, "run_times": {"this_property": ["Our DFT code, r²SCAN single point with Bader charges (10 atoms, 432 k-points): 32 s on 4 vCPUs (AMD EPYC)."]}}